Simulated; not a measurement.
{"formula": "HoRuGa3", "space_group": "Pm-3m", "property": "optical response and colour of a metal", "method": {"name": "r²SCAN", "program": "our DFT code", "known_error": "In our tests on 21 metals, its reflectance near 633 nm missed the measured one by 4 percentage points in the median, but by 19 to 28 in copper, TiN and AuAl₂, and in an earlier test by 38 in VN."}, "notes": ["The spectrum is that of independent particles, without local fields or spin–orbit coupling. The free electrons' damping isn't calculated, but taken as 0.1 eV. The transitions between bands are smeared by 0.1 eV, and their lifetimes, which would smooth peaks and dips, are left out.", "A reflectance is a flat surface's at normal incidence, and the colour is that of its mirror reflection in daylight. They and ε are means over polarisations. The film is free-standing and has that mean ε, and the sunlight is AM1.5G. The sphere is far smaller than the wavelength, and a value for a range is a mean over photon energy.", "The 4f electrons of Ho are held in the core, so every transition from or to them is missing.", "The lowest plasmon is taken as the first energy at which ε₁ rises through zero with an ε₂ under 2, or under 5 if that zero is sharp. The strongest peak of energy loss can lie far higher. Over 8 eV ε₁ often grazes zero, so the plasmon can be many eV wide, and another zero could have counted. Its energy hasn't been tested against measurement.", "The remaining notes are on the crystal's structure and ground state.", "Ho is calculated as trivalent, with its 4f electrons held in the core, so their moment and levels are left out. Its PAW file is pslibrary's, regenerated with an added f projector that was set by agreement with VASP."], "values": {"unscreened_plasma_energy_of_free_electrons_eV": 3.59, "lowest_plasmon_eV": 16.91, "interband_onset_eV": null, "reflectance_percent": {"450 nm": 50, "550 nm": 54, "633 nm": 56, "650 nm": 57}, "permittivity_at_633_nm": {"ε1": 2.1, "ε2": 25}, "interband_ε2": {"0.5 eV": 43, "0.75 eV": 24, "1 eV": 17, "1.25 eV": 18, "1.5 eV": 23, "2 eV": 23, "3 eV": 14, "5 eV": 11}, "colour_CIELAB": {"L*": 78, "a*": -2, "b*": 3, "C*": 4}, "sunlight_absorbed_by_an_opaque_piece_percent": 46, "daylight_through_a_10_nm_film_percent": 20, "absorption_of_a_small_sphere_in_water_um2_per_um3": {"400 to 700 nm": 13, "700 to 1350 nm": 4.6}, "mean_interband_ε2_from_800_to_2500_nm": 22}, "structure": {"cell": {"a": 6.358}, "sites": [["Ho", "3c", 0, 0.5, 0.5], ["Ru", "3d", 0.5, 0, 0], ["Ga", "1b", 0.5, 0.5, 0.5], ["Ga", "8g", 0.2107, 0.2107, 0.2107]], "relaxed_in": "r²SCAN", "starting_structure": "a calculated one from the Materials Project"}, "ground_state": {"method": "r²SCAN", "program": "our DFT code", "energy_above_hull_meV_per_atom": 0, "magnetic_order_without_4f_moments": "none"}, "notes_on_the_results": {"notes": ["The mean ε₁ first rises through zero at 0.94 eV, but with an ε₂ of 19 that is too damped to count as a plasmon. The lowest zero that is sharp, or has little loss, is the plasmon at 16.91 eV.", "Up to 8 eV, the mean ε₂ of the transitions between bands has local peaks of 29 at 1.8 eV and 15 at 3.8 eV. It is already over 1 at 0.3 eV, the lowest energy that is looked at, so no onset is given. A clear window, in which it stays under 1 just above the plasmon, is looked for only where the plasmon lies under 5 eV.", "Between 0.5 and 5 eV, a small sphere of it in water absorbs with its most prominent peak at 3.40 eV, where its cross-section for each volume is 26 μm² per μm³ and ε is 1.4 + 12i. By 5 eV that cross-section has risen further, to 51. The sphere's plasmon needs ε₁ near −3.5 and a small ε₂."]}, "run_times": {"this_property": ["Our DFT code, r²SCAN single point with independent-particle optics (15 atoms, 256 k-points, 106 empty bands): 14 min on 4 vCPUs (AMD EPYC)."]}}